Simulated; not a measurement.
{"formula": "Cs2K4Mg2O5", "space_group": "C2/m", "property": "orbital make-up of the electronic states", "method": {"name": "r²SCAN, with Löwdin's projections of the states", "program": "our DFT code", "known_error": "In our tests on 61 crystals, our DFT code and VASP agreed within 0.05 eV on a centre and 1 point on a share nine times in ten, but another choice of orbitals often changes a share by 10 to 60% of itself, and typically moves a centre by 0.1 eV, or by 0.3 for an early metal's d and 0.7 for a metal's p."}, "notes": ["Our DFT code projects the states on free atoms' orbitals, made orthogonal by Löwdin's method, and our own script averages over energy, so counts and shares are approximate.", "A shell's centre is the mean energy of the middle 80% of its filled states, over all its element's atoms, and its marks are the means around their 10% and 90% points. Its count includes its share of the bonds, so a formally empty shell has one too.", "What a shell has below the lowest energy that is counted, as in the 2s bands of N, O and F, is left out, so its count can be short.", "Energies are from the valence-band top, and states are counted down to −12 eV, or −17 for Cs 5p and K 3p. A shell may have gaps between its marks, so its centre is a mean and needn't be a level. Weight in a distant band can pull a mark far out, and the centre too.", "The shares of the highest filled and the lowest empty state are means over any states that are degenerate with them. Those within 0.3 eV can differ, since a flatter band nearby can outweigh that state.", "The empty d shell of Cs isn't projected on, so the other atoms' shares take in part of that weight.", "These states are calculated without spin–orbit coupling, which would split Cs 5p.", "The remaining notes are on the crystal's structure and ground state.", "The gap in r²SCAN is typically 20 to 30% too narrow, by our tests."], "caution": "Some of these results are doubtful; see the notes after them.", "structure": {"cell": {"a": 6.942, "b": 11.689, "c": 6.93, "beta": 91.21}, "sites": [["Cs", "4i", 0.3262, 0, 0.3099], ["K", "4g", 0, 0.2362, 0], ["K", "4h", 0, 0.2295, 0.5], ["Mg", "4i", 0.1983, 0, 0.8155], ["O", "2a", 0, 0, 0], ["O", "8j", 0.205, 0.3585, 0.2729]], "relaxed_in": "r²SCAN", "starting_structure": "a calculated one from the Open Quantum Materials Database"}, "values": {"filled_shells": {"Cs 5p": {"electrons_per_atom": 5.9, "centre_eV": -8.32, "lower_mark_eV": -8.8, "upper_mark_eV": -7.7}, "K 3p": {"electrons_per_atom": 6.0, "centre_eV": -12.57, "lower_mark_eV": -12.8, "upper_mark_eV": -12.3}, "O 2p": {"electrons_per_atom": 5.4, "centre_eV": -0.57, "lower_mark_eV": -1.6, "upper_mark_eV": -0.1}}, "shares_within_0.3_eV_of_the_valence_band_top_percent": {"O 2p": 94, "the rest": 6}, "shares_within_0.3_eV_of_the_conduction_band_bottom_percent": {"O 2p": 6, "the rest": 94}, "shares_of_the_highest_filled_state_percent": {"O 2p": 95, "the rest": 5}, "shares_of_the_lowest_empty_state_percent": {"O 2p": 2, "the rest": 98}}, "ground_state": {"method": "r²SCAN", "program": "our DFT code", "energy_above_hull_meV_per_atom": 63, "magnetic_order": "none"}, "notes_on_the_results": {"notes": ["The highest energy at which Cs 5p holds most of the states is −7.61 eV, and the next band begins 5.10 eV above that. The highest energy at which K 3p holds most of the states is −12.21 eV, and the next band begins 3.30 eV above that.", "The rest of the states lies in shells that aren't named, such as most elements' outer s, or in no orbital, as between the atoms. At the conduction-band bottom it is so large that the named shells are a poor description. Most metals' empty p shells aren't projected on, so their neighbours' counts and shares take in part of that weight."]}, "run_times": {"this_property": ["Our DFT code, r²SCAN single point with density of states (13 atoms, 100 k-points, 800-point k-mesh for the density of states): 37 s on 16 vCPUs (Intel Xeon)."]}}